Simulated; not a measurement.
{"formula": "Er2CdS4", "space_group": "Fd-3m", "property": "the gap in a hybrid whose exact exchange follows the crystal's screening at every distance", "method": {"name": "a range-separated dielectric-dependent hybrid, starting from the crystal as relaxed in r²SCAN", "program": "dft", "run_in": "DD-RSH-CAM", "in_general": "DD-RSH-CAM (Chen et al., 2018, Phys. Rev. Materials 2, 073803) has full exact exchange at short range, and at long range a share 1/ε∞, by r²SCAN. Elements beyond Ni bring spin–orbit coupling, except beside some lanthanides. Zero-point motion is omitted. On 37 semiconductors without O or Cu, at measured cells, its mean error was 0.16 eV, and plain HSE06's 0.22. Many oxides' gaps are 0.5 to 1 eV too wide. The DFT code gives the permittivity, the screening and the levels. Our own scripts fit the range, and find the band edges, taking levels between the k-mesh's points from a like hybrid of shorter range.", "caveats": ["Our PAW files hold the 4f electrons of Er in the core, as those of a trivalent ion, so its 4f moments and levels are left out unless a method treats that shell by name."]}, "notes": ["The DFT code calculated the crystal as relaxed in r²SCAN, with no atom moved, and made its orbitals self-consistent in the dielectric-dependent hybrid DD-RSH-CAM. Here its share of exact exchange falls from 100% at short range to 18.0% at long range, and the rest is PBE's. The share is half way down when two electrons are 0.38 Å apart.", "The share at long range is the inverse of the electronic permittivity, which by perturbation theory in r²SCAN is 5.56.", "The 4f electrons of Er are held in the core, so this is the gap between the other bands, and any 4f level inside it is missed. The hybrid's stated error wasn't measured on such crystals.", "The DFT code can't include spin–orbit coupling with that core."], "structure": {"origin_choice": 2, "cell": {"a": 11.155}, "sites": [["Er", "16c", 0, 0, 0], ["Cd", "8b", 0.375, 0.375, 0.375], ["S", "32e", 0.2425, 0.2425, 0.2425]], "relaxed_in": "r²SCAN", "starting_structure": "a measured one from the Crystallography Open Database"}, "values": {"band_gap_by_DD-RSH-CAM_in_eV": 2.66, "excess_of_the_least_direct_gap_over_the_band_gap_by_DD-RSH-CAM_in_eV": 0, "electronic_permittivity_by_r²SCAN": 5.56, "inverse_range_of_the_screening_in_Å⁻¹": 1.24}, "notes_on_the_results": {"notes": ["The inverse range, μ = 1.24 Å⁻¹, is fitted to the screening, as calculated at 1458 wavevectors in the random-phase approximation on r²SCAN's bands.", "Band gap in DD-RSH-CAM, without spin–orbit coupling: 2.66 eV, direct, at Γ."]}, "run_times": {"this_calculation": ["r²SCAN DFPT permittivity and Born charges with their ground state (14 atoms, 4×4×4 k-mesh, 6×6×6 k-mesh for the field's response in a reduced basis): 63 s on 16 vCPUs (AMD EPYC).", "RPA@r²SCAN dielectric matrix at one q-point with its ground state (14 atoms, 1 k-point, 1,447 empty bands, 150 eV screening cutoff): 16 s on 16 vCPUs (AMD EPYC).", "DD-RSH-CAM single point (14 atoms, 3×3×3 k-mesh): 40 s on 16 vCPUs (Intel Xeon).", "DD-RSH-CAM's screened stand-in single point with band energies (14 atoms, 3×3×3 k-mesh, bands at 1 k-point): 31 s on 16 vCPUs (AMD EPYC).", "Together these used 40 vCPU-minutes."]}}